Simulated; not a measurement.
{"material": "amorphous Si₅₇P₁₆Ti₁₅La₁₂ oxide", "family": "silicate glasses and oxynitrides", "design": {"base": "Si", "second": "Ti", "second_percent": 15, "third": "P", "third_percent": 16, "fourth": "La", "fourth_percent": 12, "nitrogen": 0}, "nominal_atomic_percent": {"La": 3.97, "O": 66.89, "P": 5.3, "Si": 18.87, "Ti": 4.97}, "method": "One cell of this glass, which learned potentials quenched from the melt and DFT then relaxed. One cell's values scatter about the glass's. Springs kept the hot anions from pairing. So fast a quench leaves more disorder than a real glass has, and the composition may really crystallise or unmix. VASP then calculated the cells in r²SCAN+rVV10 at one k-point, without spin. A cell counts as relaxed if no force is over 0.15 eV/Å. A learned potential proposes how the ions follow a strain or a field, and directions in which it slides are pinned. That can leave one cell's modulus a fifth too high. The moduli are Voigt's averages, an upper bound. Neighbours are counted within 1.32 times the cation's usual distance to its three nearest anions, and their means are over the cations. The mean bond length averages each kind of bond's median. The formation energy is from the elements' crystals and molecules, whose runs had their own cutoff and k-meshes, with no correction. The electrons' responses are plain r²SCAN's. The spectrum is of independent electrons on a finer mesh, with the empty bands raised by HSE06's shift. Tauc's line is fitted where α is 30,000 to 200,000 per cm, and no gap is given where it ends well below the cells' lowest transitions. The index is at 633 nm, from ε∞ in a finite field, with that spectrum's dispersion.", "check_against_measurements": {"summary": "Against measurements on dense films and bulk glasses of oxides and oxynitrides, this method's mean error, and its root-mean-square error in a change, were: density 1% low and 5% (45 cases); Young's modulus 18% low and 21% (29 cases); index 1% high and 3% (34 cases); dielectric constant κ 3% low and 37% (76 cases); Tauc gap 13% low and 23% (31 cases, and 1 with no value). Over amorphous materials of all sorts, they were 1% high and 2% for 50 bond lengths, and 1% high and 13% for 53 coordination numbers. No formation energy or thermal conductivity was compared.", "properties": {"density": {"bar": "met", "least_change_taken_as_resolved": "12%"}, "Young's modulus": {"bar": "missed, with an error in a change of 21% (23% among films), against a bar of 11% and 64% for predicting no change", "least_change_taken_as_resolved": "26%"}, "refractive index": {"bar": "missed, with an error in a change of 4.1% among films, against a bar of 3.5% and 19% for predicting no change", "least_change_taken_as_resolved": "7%"}, "dielectric constant κ": {"bar": "missed, with an error in a change of 37% (45% among films), against a bar of 15% and 90% for predicting no change", "least_change_taken_as_resolved": "57%"}, "Tauc gap": {"bar": "missed, with an error in a change of 23%, against a bar of 9% and 39% for predicting no change", "least_change_taken_as_resolved": "26%"}, "mean bond length": {"bar": "missed, with an error in a change of 2.7% among films, against a bar of 2% and 22% for predicting no change", "least_change_taken_as_resolved": "4%"}, "mean coordination number": {"bar": "missed, with an error in a change of 13% (15% among films), against a bar of 10% and 69% for predicting no change", "least_change_taken_as_resolved": "17%"}}}, "atoms_in_the_cell": {"La": 3, "O": 65, "P": 5, "Si": 19, "Ti": 5}, "density_g_per_cm3": 2.986, "youngs_modulus_gpa": 69.318, "mean_coordination": 4.375, "mean_bond_length_angstrom": 1.78, "formation_energy_ev_per_atom": -2.987, "bulk_modulus_gpa": 34.591, "shear_modulus_gpa": 29.724, "failures": [], "structure_from_the_learned_potential": {"cubic_cell_side_angstrom": 11.013, "positions_angstrom": {"La": [[7.072, 1.084, 4.702], [2.088, 3.839, 5.818], [0.32, 5.374, 9.177]], "O": [[1.673, 1.986, 1.35], [9.19, 4.164, 2.803], [0.398, 2.981, 10.395], [7.691, 2.054, 2.283], [2.506, 8.973, 7.191], [8.511, 2.782, 5.77], [0.965, 10.36, 3.086], [9.94, 0.764, 2.025], [10.308, 6.333, 1.846], [6.562, 5.103, 9.86], [3.199, 3.933, 1.591], [9.511, 10.071, 3.977], [7.187, 6.839, 7.918], [4.348, 2.502, 8.1], [0.127, 7.376, 10.379], [10.94, 2.0, 6.477], [7.606, 8.489, 5.621], [6.363, 9.25, 7.851], [4.172, 7.406, 5.989], [10.245, 9.208, 1.5], [8.937, 8.808, 7.677], [10.623, 9.871, 9.164], [5.899, 9.86, 3.899], [2.103, 9.37, 9.576], [4.71, 5.702, 0.761], [2.352, 1.525, 5.951], [3.942, 10.057, 5.382], [4.741, 0.988, 3.931], [2.132, 3.881, 8.246], [4.971, 7.262, 3.563], [1.83, 8.171, 1.866], [6.357, 6.079, 5.17], [2.164, 8.425, 4.513], [3.956, 4.088, 10.184], [4.797, 0.013, 8.793], [2.122, 2.879, 3.611], [3.816, 5.021, 4.915], [9.077, 5.24, 8.938], [8.964, 5.624, 5.619], [3.545, 9.984, 2.91], [7.024, 4.379, 7.362], [0.698, 4.18, 1.994], [2.695, 1.945, 10.095], [0.891, 0.436, 10.717], [8.656, 1.752, 10.904], [1.37, 0.524, 8.16], [6.09, 1.139, 6.668], [8.597, 8.586, 10.356], [0.104, 5.426, 4.22], [6.896, 3.67, 4.025], [7.58, 8.238, 2.611], [0.408, 10.439, 6.014], [8.92, 0.276, 6.291], [2.193, 5.673, 0.103], [10.432, 7.808, 5.518], [6.602, 1.87, 9.21], [6.877, 7.036, 0.583], [7.699, 10.617, 1.274], [4.229, 8.388, 8.958], [0.41, 5.546, 6.732], [8.194, 10.848, 9.196], [6.935, 4.477, 1.416], [2.215, 6.948, 8.628], [9.108, 2.105, 8.314], [5.971, 9.391, 10.588]], "P": [[1.913, 3.275, 2.225], [1.324, 1.918, 10.813], [3.447, 4.949, 0.351], [4.507, 10.536, 4.0], [2.736, 8.314, 8.601]], "Si": [[7.439, 8.241, 7.216], [8.485, 0.988, 1.308], [3.185, 8.643, 5.742], [5.396, 9.559, 9.106], [1.095, 0.824, 6.568], [1.01, 10.548, 9.342], [3.247, 3.121, 9.055], [6.346, 5.574, 0.372], [10.412, 10.337, 2.634], [8.134, 1.433, 9.409], [5.493, 1.347, 8.12], [4.744, 6.292, 4.875], [9.346, 1.8, 6.739], [10.503, 6.183, 5.591], [7.543, 5.377, 8.573], [2.09, 9.188, 3.063], [10.519, 5.063, 2.755], [9.079, 9.515, 9.157], [7.655, 3.668, 2.599]], "Ti": [[6.626, 8.034, 3.999], [7.358, 8.813, 0.664], [0.202, 7.707, 1.029], [9.843, 9.589, 5.709], [7.53, 4.576, 5.649]]}}, "structure_relaxed_by_dft": {"cubic_cell_side_angstrom": 10.987, "positions_angstrom": {"La": [[7.066, 1.076, 4.695], [2.129, 3.808, 5.843], [0.296, 5.359, 9.146]], "O": [[1.686, 1.953, 1.384], [9.106, 4.198, 2.816], [0.406, 2.941, 10.41], [7.674, 2.048, 2.283], [2.496, 8.915, 7.168], [8.529, 2.795, 5.743], [0.974, 10.325, 3.083], [9.932, 0.754, 2.023], [10.282, 6.278, 1.729], [6.483, 5.096, 9.835], [3.14, 3.951, 1.607], [9.492, 10.036, 3.973], [7.158, 6.822, 7.896], [4.342, 2.547, 8.116], [0.119, 7.405, 10.284], [10.955, 1.99, 6.462], [7.602, 8.469, 5.594], [6.352, 9.242, 7.809], [4.209, 7.401, 5.956], [10.229, 9.156, 1.498], [8.919, 8.787, 7.652], [10.592, 9.885, 9.113], [5.894, 9.831, 3.889], [2.099, 9.314, 9.548], [4.645, 5.732, 0.778], [2.402, 1.495, 5.95], [3.932, 10.035, 5.359], [4.744, 0.982, 3.904], [2.07, 3.836, 8.255], [4.986, 7.24, 3.516], [1.84, 8.147, 1.829], [6.371, 6.073, 5.135], [2.174, 8.374, 4.484], [3.867, 4.142, 10.183], [4.792, 0.037, 8.761], [2.108, 2.876, 3.635], [3.821, 5.014, 4.883], [9.017, 5.207, 8.94], [8.945, 5.617, 5.64], [3.552, 9.951, 2.893], [6.976, 4.36, 7.338], [0.636, 4.099, 2.011], [2.709, 1.933, 10.113], [0.92, 0.4, 10.719], [8.661, 1.756, 10.88], [1.406, 0.522, 8.157], [6.082, 1.191, 6.655], [8.58, 8.567, 10.328], [0.077, 5.473, 4.161], [6.836, 3.643, 4.033], [7.604, 8.221, 2.601], [0.432, 10.403, 6.013], [8.914, 0.283, 6.276], [2.117, 5.709, 0.168], [10.419, 7.798, 5.515], [6.598, 1.899, 9.2], [6.849, 7.017, 0.583], [7.685, 10.594, 1.268], [4.233, 8.375, 8.922], [0.425, 5.52, 6.699], [8.161, 10.833, 9.164], [6.843, 4.453, 1.418], [2.25, 6.891, 8.621], [9.111, 2.107, 8.291], [5.968, 9.38, 10.552]], "P": [[1.881, 3.25, 2.25], [1.337, 1.884, 10.824], [3.376, 4.985, 0.387], [4.507, 10.508, 3.981], [2.745, 8.266, 8.578]], "Si": [[7.422, 8.218, 7.186], [8.476, 0.989, 1.307], [3.186, 8.615, 5.718], [5.39, 9.554, 9.07], [1.134, 0.808, 6.562], [1.024, 10.51, 9.325], [3.215, 3.122, 9.069], [6.279, 5.568, 0.376], [10.395, 10.293, 2.63], [8.127, 1.444, 9.386], [5.484, 1.385, 8.111], [4.757, 6.276, 4.84], [9.357, 1.805, 6.716], [10.484, 6.17, 5.568], [7.485, 5.356, 8.559], [2.098, 9.151, 3.038], [10.46, 5.057, 2.715], [9.055, 9.504, 9.13], [7.586, 3.66, 2.599]], "Ti": [[6.632, 8.004, 3.977], [7.342, 8.791, 0.661], [0.221, 7.674, 0.975], [9.837, 9.568, 5.71], [7.522, 4.548, 5.637]]}}, "run_times": ["melt and quench on the learned potential PET-MAD-S 1.6 (with VASP's single points, to correct its pressure), 6 runs (97 to 103 atoms): 6,546 to 9,754 s each on 4 vCPUs (AMD EPYC).", "r²SCAN+rVV10 relaxation in VASP, 6 runs (97 to 103 atoms): 338 to 1,916 s each on 16 vCPUs (AMD EPYC, Intel Xeon).", "r²SCAN response to a field in VASP, 4 runs (97 to 103 atoms): 1,600 to 3,538 s each on 16 vCPUs (AMD EPYC, Intel Xeon).", "r²SCAN+rVV10 force constants in VASP, 4 runs (97 to 103 atoms): 842 to 1,169 s each on 16 vCPUs (AMD EPYC).", "r²SCAN+rVV10 elastic constants in VASP, 5 runs (97 to 103 atoms): 913 to 1,386 s each on 16 vCPUs (AMD EPYC, Intel Xeon).", "HSE06 levels in VASP, 4 runs (97 to 103 atoms): 236 to 263 s each on 16 vCPUs (AMD EPYC, Intel Xeon).", "r²SCAN optical spectrum in VASP, 4 runs (97 to 103 atoms): 531 to 3,849 s each on 16 vCPUs (AMD EPYC, Intel Xeon).", "r²SCAN response to a field in VASP (again, by damped steps, as the Born charges had missed their sum rule) (97 atoms): 1,914 s on 16 vCPUs (Intel Xeon).", "r²SCAN+rVV10 elastic constants in VASP, with no result: 1,666 s on 16 vCPUs (AMD EPYC).", "r²SCAN response to a field in VASP (again, by damped steps, as the Born charges had missed their sum rule), with no result: 5,177 s on 16 vCPUs (AMD EPYC)."]}